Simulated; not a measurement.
{"material": "AlN with Mg on 8.33% of the cation sites and Hf on 8.33% of the cation sites, as a (0001) film at -2% biaxial strain", "series": ["AlN with 4 Mg on cation sites and 4 X on cation sites, in a cell of 48 formula units, as a film at -2% strain: the element X changes", "AlN with 4 Mg on cation sites and 4 Hf on cation sites, in a cell of 48 formula units, as a film: the strain changes", "AlN with 4 X on cation sites and 4 Hf on cation sites, in a cell of 48 formula units, as a film at -2% strain: the element X changes", "AlN with n Mg on cation sites and n Hf on cation sites, in a cell of 48 formula units, as a film at -2% strain: the number n changes"], "method": "Plane-wave PAW DFT in our DFT code, with static nuclei, in a neutral periodic cell of 48 formula units, Al40Mg4Hf4N48. Structures were searched with the learned potential PET-MAD, which also proposed the steps, and relaxed on r²SCAN+rVV10's forces at the k-point (¼, ¼, ¼). Values in r²SCAN, PBEsol and LDA are each relaxed again in that functional, on its own lattice, and HSE06's are single points on the r²SCAN+rVV10 structures. Energies, gaps and charges are taken on four k-points that include Γ, after a search for lower electronic states, which also tries spin in the main method, and in the others if the gap is narrow. A gap is between the last filled and the first empty level there, a defect's included. The smooth cutoff is centred at 570 eV, or 510 eV in HSE06. The film is a bulk cell with no surfaces, whose plane is held at this strain from the same composition's stress-free wurtzite phase (positive is tensile). Its height is free. The cations are in one fixed quasi-random arrangement. Coordinations are Hoppe's effective ones, with their weighted bond lengths. The layered structure is the wurtzite's own cell, relaxed with each column's mean buckling held at zero, so it needn't be a minimum. Two cells' levels are lined up by the mean electrostatic potential at their N atoms. There is no vibrational, surface or interface energy.", "known_errors": ["The checks against measurements give mean differences, for r²SCAN+rVV10 unless another method is named. Our marks were set beforehand. A value's is in brackets, and changes between compositions or stresses have to be within 50% of their size, with 80% going the right way.", "The lattice constant a, against AlScN and GaScN films: 0.8% off on 13 values (mark 1%); the changes are 31% off; 9 of 9 go the right way. This met our marks.", "The ratio c/a, against AlScN, AlBN, GaScN and ZnMgO films: 0.9% off on 20 values (mark 1.5%); the changes are 33% off; 12 of 12 go the right way. This met our marks.", "The HSE06 gap, against AlScN, AlBN, AlYN and ZnMgO films: 12% off on 13 values (mark 10%); the changes are 39% off; 7 of 8 go the right way. This missed our marks.", "The dopant's share past which rock salt is lower than wurtzite, against where it first appears in films: 33% off on 4 values (mark 25%). This missed our marks. It's 49% against 35 to 40% in AlScN, 37% against 58% in ZnMgO, and 19% against 30% in AlCrN.", "Other dopants weren't checked, nor the effects of vacancies or strain.", "VASP's r²SCAN+rVV10 differs by 1% on 7 energies (of 339 meV per formula unit on average).", "In undoped crystals, on 33 energies (of 350 meV per formula unit on average), the differences from the RPA are 3% for r²SCAN+rVV10, 5% for r²SCAN, 9% for PBEsol, 6% for LDA and 4% for HSE06.", "A doped cell's stress-free phases are searched twice, the second time harder. So a lower form may remain.", "Another quasi-random arrangement of the dopants changed 36 energies between phases by 5% on average, and 27 meV per formula unit at most."], "energy_over_the_wurtzite_phase_meV_per_formula_unit": {"layered hexagonal (held flat)": {"r²SCAN+rVV10": 476.5, "r²SCAN": 478.7, "PBEsol": 439.7, "LDA": 450.0, "HSE06": 472.7, "methods_agree_on_the_sign": "yes"}}, "lowest_of_these": {"r²SCAN+rVV10": "wurtzite", "r²SCAN": "wurtzite", "PBEsol": "wurtzite", "LDA": "wurtzite", "HSE06": "wurtzite"}, "changes": {"from": "AlN with Mg on 8.33% of the cation sites and Hf on 8.33% of the cation sites, as a (0001) film at 0% biaxial strain", "the layered hexagonal (held flat) phase's energy over the wurtzite phase's, in meV per formula unit": {"r²SCAN+rVV10": 153.6, "r²SCAN": 149.8, "PBEsol": 150.8, "LDA": 157.7, "HSE06": 150.8, "methods_agree_on_the_sign": "yes"}, "the wurtzite phase's gap, in eV": {"r²SCAN+rVV10": 0.04, "r²SCAN": 0.04, "PBEsol": 0.04, "LDA": 0.05, "HSE06": 0.04, "methods_agree_on_the_sign": "yes"}, "the wurtzite phase's last filled and first empty levels, in eV": {"HSE06": [-0.17, -0.13]}}, "phases": {"wurtzite": {"search": "PET-MAD relaxed 17 starts, of which 17 kept this phase, and r²SCAN+rVV10 refined 1.", "r²SCAN+rVV10": {"a_A": 3.108, "c_A": 5.071, "c_over_a": 1.632, "mean_u": 0.3795, "least_and_most_buckling_of_a_column_A": [0.4, 0.68], "volume_per_cation_site_A3": 21.21, "by_element": {"Al": {"coordination": 4.0, "bond_A": 1.878, "bader_charge_e": 2.5}, "Mg": {"coordination": 4.0, "bond_A": 2.029, "bader_charge_e": 1.69}, "Hf": {"coordination": 4.0, "bond_A": 2.021, "bader_charge_e": 2.31}, "N": {"coordination": 3.9, "bond_A": 1.896, "bader_charge_e": -2.42}}, "mean_stress_in_the_plane_GPa": -8.9}, "r²SCAN": {"a_A": 3.111, "c_A": 5.078}, "PBEsol": {"a_A": 3.116, "c_A": 5.081}, "LDA": {"a_A": 3.092, "c_A": 5.04}, "gap_eV": {"r²SCAN+rVV10": 3.2, "r²SCAN": 3.22, "PBEsol": 2.75, "LDA": 2.75, "HSE06": 3.99}}, "layered hexagonal (held flat)": {"r²SCAN+rVV10": {"a_A": 3.108, "c_A": 4.597, "c_over_a": 1.479, "mean_u": 0.5, "least_and_most_buckling_of_a_column_A": [0.0, 0.0], "volume_per_cation_site_A3": 19.22, "by_element": {"Al": {"coordination": 3.3, "bond_A": 1.79, "bader_charge_e": 2.52}, "Mg": {"coordination": 3.7, "bond_A": 1.936, "bader_charge_e": 1.69}, "Hf": {"coordination": 4.0, "bond_A": 1.981, "bader_charge_e": 2.32}, "N": {"coordination": 3.3, "bond_A": 1.81, "bader_charge_e": -2.44}}, "mean_stress_in_the_plane_GPa": -43.6}, "r²SCAN": {"a_A": 3.111, "c_A": 4.624}, "PBEsol": {"a_A": 3.116, "c_A": 4.581}, "LDA": {"a_A": 3.092, "c_A": 4.526}, "gap_eV": {"r²SCAN+rVV10": 2.39, "r²SCAN": 2.44, "PBEsol": 1.92, "LDA": 1.85, "HSE06": 3.12}, "last_filled_and_first_empty_levels'_shifts_from_the_wurtzite_phase_eV": {"HSE06": [1.32, 0.45]}}}, "r²SCAN+rVV10_structure_of_the_wurtzite_phase": {"cell_A": [[9.323, 0.0, 0.0], [0.0, 10.765, 0.0], [0.0, 0.0, 10.143]], "fractional_positions": {"Al": "0.9992 0.9998 0.9973; 0.1658 0.2467 0.9976; 0.0018 0.1615 0.2502; 0.1644 0.4077 0.2489; 0.9991 0.9987 0.5010; 0.1637 0.2448 0.5014; 0.9997 0.1653 0.7495; 0.1644 0.4122 0.7523; 0.0047 0.5022 0.9940; 0.1600 0.7555 0.9955; 0.0015 0.6724 0.2540; 0.1629 0.9253 0.2511; 0.9969 0.5008 0.5090; 0.1609 0.7583 0.5044; 0.0005 0.6683 0.7493; 0.1651 0.9193 0.7499; 0.3329 0.0001 0.9960; 0.5015 0.2482 0.9987; 0.3320 0.1676 0.2488; 0.5011 0.4032 0.2479; 0.5027 0.2429 0.5011; 0.3343 0.1633 0.7495; 0.3323 0.4925 0.0009; 0.5001 0.7553 0.9902; 0.5010 0.9296 0.2540; 0.5026 0.7584 0.5102; 0.4986 0.9194 0.7502; 0.8323 0.2463 0.9922; 0.6664 0.1595 0.2522; 0.6689 0.9980 0.5012; 0.8335 0.2450 0.5063; 0.6650 0.1652 0.7489; 0.8346 0.4161 0.7537; 0.6635 0.4992 0.9904; 0.8380 0.7530 0.9922; 0.8366 0.9232 0.2523; 0.6716 0.4983 0.5135; 0.8369 0.7526 0.5082; 0.6691 0.6692 0.7503; 0.8353 0.9178 0.7503", "Mg": "0.3325 0.0027 0.4999; 0.5011 0.4102 0.7540; 0.3308 0.6697 0.7590; 0.6672 0.0004 0.9971", "Hf": "0.3279 0.6706 0.2298; 0.3329 0.4964 0.4970; 0.8376 0.4129 0.2473; 0.6685 0.6744 0.2513", "N": "0.9991 0.0023 0.1861; 0.1623 0.2471 0.1860; 0.9973 0.1651 0.4379; 0.1490 0.4110 0.4346; 0.9988 0.0025 0.6873; 0.1649 0.2480 0.6890; 0.0001 0.1662 0.9370; 0.1659 0.4136 0.9405; 0.0133 0.5085 0.1845; 0.1504 0.7626 0.1841; 0.9985 0.6639 0.4403; 0.1544 0.9146 0.4328; 0.0004 0.4994 0.6941; 0.1554 0.7567 0.6873; 0.0011 0.6654 0.9368; 0.1650 0.9187 0.9394; 0.3314 0.0022 0.1891; 0.5034 0.2423 0.1885; 0.3318 0.1825 0.4317; 0.5184 0.4112 0.4353; 0.3306 0.9990 0.6995; 0.4994 0.2366 0.6827; 0.3329 0.1681 0.9404; 0.4980 0.4158 0.9542; 0.3331 0.4833 0.1972; 0.5026 0.7682 0.1796; 0.3335 0.6793 0.4367; 0.5111 0.9131 0.4360; 0.3220 0.4948 0.6892; 0.5094 0.7543 0.6915; 0.3296 0.6636 0.9734; 0.4895 0.9138 0.9341; 0.6701 0.9986 0.1992; 0.8341 0.2380 0.1837; 0.6709 0.1652 0.4393; 0.8344 0.4149 0.4484; 0.6697 0.9993 0.6892; 0.8343 0.2508 0.6915; 0.6661 0.1778 0.9324; 0.8363 0.4178 0.9465; 0.6573 0.4976 0.1827; 0.8450 0.7568 0.1841; 0.6685 0.6648 0.4515; 0.8350 0.9140 0.4402; 0.6776 0.5046 0.6947; 0.8353 0.7507 0.6919; 0.6681 0.6677 0.9432; 0.8449 0.9124 0.9336"}}, "run_times": ["one phase's search with PET-MAD, and its r²SCAN+rVV10 relaxations in our DFT code, 2 runs (96 atoms): 154 to 206 s each on 8 vCPUs (AMD EPYC).", "one phase's r²SCAN+rVV10 relaxations in our DFT code as a clamped film, with starts and steps from PET-MAD (96 atoms): 111 s on 8 vCPUs (AMD EPYC).", "one route's r²SCAN+rVV10 relaxations and elastic bands in our DFT code, with starts and steps from PET-MAD (96 atoms): 614 s on 8 vCPUs (Intel Xeon 6975P-C).", "r²SCAN+rVV10 single points in our DFT code, with a search for lower electronic states and Bader charges (96 atoms): 550 s on 8 vCPUs (AMD EPYC 9755).", "the phases, bands and saddle relaxed again in r²SCAN, in our DFT code, with steps from PET-MAD (96 atoms): 597 s on 8 vCPUs (AMD EPYC 9755).", "r²SCAN single points in our DFT code, with a search for lower electronic states (96 atoms): 175 s on 8 vCPUs (AMD EPYC 9755).", "the phases, bands and saddle relaxed again in PBEsol, in our DFT code, with steps from PET-MAD (96 atoms): 373 s on 8 vCPUs (AMD EPYC 9755).", "PBEsol single points in our DFT code, with a search for lower electronic states (96 atoms): 51 s on 8 vCPUs (AMD EPYC 9755).", "the phases, bands and saddle relaxed again in LDA, in our DFT code, with steps from PET-MAD (96 atoms): 613 s on 8 vCPUs (AMD EPYC 9755).", "LDA single points in our DFT code, with a search for lower electronic states (96 atoms): 52 s on 8 vCPUs (AMD EPYC 9755).", "HSE06 single points in our DFT code, with a search for lower electronic states (96 atoms): 25 s on one H100."]}